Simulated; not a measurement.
{"formula": "Rb2AgSc3F12", "space_group": "R-3m", "property": "Bader charges", "method": {"name": "r²SCAN, with Bader's analysis of the density", "program": "our DFT code", "known_error": "In our tests on over 100 crystals, our DFT code's and VASP's mean charges of an element differed by 0.01 e in the median, and by about 0.3 e at most, in perchlorates, where our DFT code's match a calculation with all the electrons."}, "notes": ["A Bader charge is not an oxidation state: in a salt it's usually smaller, and in an alloy it also counts how the atoms share the space.", "Our own script averages the atoms' charges, and gives any maximum of the density on a bond between two like atoms of a non-metal or metalloid to those atoms.", "The remaining notes are on the crystal's structure and ground state.", "r²SCAN puts Cu's and Ag's filled d levels too high, so such a compound's gap is typically 1 to 2 eV too narrow, and can close."], "structure": {"cell": {"a": 7.777, "c": 17.775}, "sites": [["Rb", "6c", 0, 0, 0.3753], ["Ag", "3a", 0, 0, 0], ["Sc", "9d", 0.5, 0, 0.5], ["F", "18h", 0.1269, 0.8731, 0.1632], ["F", "18h", 0.1616, 0.8384, 0.7227]], "relaxed_in": "r²SCAN", "starting_structure": "a calculated one from the Alexandria database"}, "values": {"mean_charges_e": {"Rb": 0.94, "Ag": 0.8, "Sc": 2.25, "F": -0.79}, "mean_basin_volumes_Å3": {"Rb": 30.5, "Ag": 20.1, "Sc": 8.0, "F": 16.7}}, "ground_state": {"method": "r²SCAN", "program": "our DFT code", "energy_above_hull_meV_per_atom": 48, "magnetic_order": "none"}, "run_times": {"this_property": ["Our DFT code, r²SCAN single point with Bader charges (18 atoms, 5×5×5 k-mesh): 26 s on 4 vCPUs (Intel Xeon)."]}}